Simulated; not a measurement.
{"series": "Binding of C₃H₄N₂, to give M(I) with 2 × pyrazole, at a net charge of +1", "what_changes": "the element M", "about": "These values are gathered from the members' own records, and the series may have further members that aren't given here. A pair of members is compared in the methods that have both. The methods disagree on it if two put it in opposite orders, each by more than any stated margin, and it's otherwise too close to tell if one is within that margin. Signs are counted likewise. A percentage is null where the mean size is within the margin. Agreement between methods doesn't show that they're right.", "quantities": [{"quantity": "log₁₀ K of binding, with 12 outer waters", "methods_and_checks": ["Single points in def2-TZVPD and SMD water, with any CCSD(T) in a local approximation (DLPNO) and near its basis limit, on B3LYP-D4's structures and vibrations of the lowest forms that a learned potential proposed, at 25 °C. Any CCSD(T) has ωB97M-V's outer waters. All methods share their arrangements, which scatter by about 6 kJ/mol a solute, so small differences between members may be chance. Against 553 binding constants that were measured, or follow from measured constants, ωB97M-V's values with 12 outer waters were 2.5 powers of ten off on average (50% of their mean size), with a mean error of +1.8. The other methods' average misses were: PBE0-D3(BJ) 3.3, r²SCAN-D4 2.9, CCSD(T) 2.5 (on 131). Between like-charged cases that differ only in the ion or the ligand, the 2741 changes were off by 67% of their measured mean size, and 92% of the 1754 of a power of ten or more had the right sign. Within one oxidation state, the 2708 changes were off by 67% of their measured mean size, and 92% of the 1736 of a power of ten or more had the right sign. The check of ωB97M-V, whose marks were 2 powers of ten, 50% and 85%, was missed."], "members": [{"member": "Cu", "note": "[Cu(C₃H₄N₂)(H₂O)₃]⁺ + C₃H₄N₂ ⇌ [Cu(C₃H₄N₂)₂]⁺ + 3 H₂O.", "ωB97M-V": 1.0, "PBE0-D3(BJ)": 2.0, "r²SCAN-D4": 1.7, "CCSD(T)": 4.2}, {"member": "Ag", "note": "[Ag(C₃H₄N₂)(H₂O)₂]⁺ + C₃H₄N₂ ⇌ [Ag(C₃H₄N₂)₂]⁺ + 2 H₂O.", "ωB97M-V": 2.4, "PBE0-D3(BJ)": 4.1, "r²SCAN-D4": 3.7}, {"member": "Au", "note": "[Au(C₃H₄N₂)(H₂O)]⁺ + C₃H₄N₂ ⇌ [Au(C₃H₄N₂)₂]⁺ + H₂O.", "ωB97M-V": 8.7, "PBE0-D3(BJ)": 8.1, "r²SCAN-D4": 8.4, "CCSD(T)": 9.9}], "agreement": {"margin": 0.5, "all methods": {"on_each_member's_sign": {"agree": 3, "disagree": 0}, "on_each_pair's_order": {"agree": 3, "disagree": 0}}, "PBE0-D3(BJ) against ωB97M-V": {"on_each_member's_sign": {"agree": 3, "disagree": 0}, "on_each_pair's_order": {"agree": 3, "disagree": 0}, "mean_difference": 0.7, "mean_absolute_difference_as_percent_of_the_mean_size": 27.3, "mean_absolute_difference_in_changes_between_members_as_percent_of_their_mean_size": 29.9}, "r²SCAN-D4 against ωB97M-V": {"on_each_member's_sign": {"agree": 3, "disagree": 0}, "on_each_pair's_order": {"agree": 3, "disagree": 0}, "mean_difference": 0.567, "mean_absolute_difference_as_percent_of_the_mean_size": 19.0, "mean_absolute_difference_in_changes_between_members_as_percent_of_their_mean_size": 20.8}, "CCSD(T) against ωB97M-V": {"on_each_member's_sign": {"agree": 2, "disagree": 0}, "on_each_pair's_order": {"agree": 1, "disagree": 0}, "mean_difference": 2.2, "mean_absolute_difference_as_percent_of_the_mean_size": 45.4, "mean_absolute_difference_in_changes_between_members_as_percent_of_their_mean_size": 26.0}}}, {"quantity": "log₁₀ K of binding, with no outer waters", "methods_and_checks": ["Single points in def2-TZVPD and SMD water, with any CCSD(T) in a local approximation (DLPNO) and near its basis limit, on B3LYP-D4's structures and vibrations of the lowest forms that a learned potential proposed, at 25 °C. Each species' form was chosen by ωB97M-V, allowing for outer waters, and so needn't be its lowest without them, or in another method. Against 553 binding constants that were measured, or follow from measured constants, ωB97M-V's values with no outer waters were 9.3 powers of ten off on average (185% of their mean size), with a mean error of +9.3. The other methods' average misses were: PBE0-D3(BJ) 10.0, r²SCAN-D4 10.1, LC-ωPBE-D3(BJ) 10.4, CCSD(T) 9.1 (on 188). Between like-charged cases that differ only in the ion or the ligand, the 2741 changes were off by 121% of their measured mean size, and 93% of the 1754 of a power of ten or more had the right sign. Within one oxidation state, the 2708 changes were off by 120% of their measured mean size, and 93% of the 1736 of a power of ten or more had the right sign. The check of ωB97M-V, whose marks were 2 powers of ten, 50% and 85%, was missed."], "members": [{"member": "Cu", "note": "[Cu(C₃H₄N₂)(H₂O)₃]⁺ + C₃H₄N₂ ⇌ [Cu(C₃H₄N₂)₂]⁺ + 3 H₂O.", "ωB97M-V": 6.0, "PBE0-D3(BJ)": 7.4, "r²SCAN-D4": 6.2, "LC-ωPBE-D3(BJ)": 8.5, "CCSD(T)": 9.1}, {"member": "Ag", "note": "[Ag(C₃H₄N₂)(H₂O)₃]⁺ + C₃H₄N₂ ⇌ [Ag(C₃H₄N₂)₂]⁺ + 3 H₂O.", "ωB97M-V": 5.6, "PBE0-D3(BJ)": 7.8, "r²SCAN-D4": 6.7, "LC-ωPBE-D3(BJ)": 8.2, "CCSD(T)": 8.0}, {"member": "Au", "note": "[Au(C₃H₄N₂)(H₂O)]⁺ + C₃H₄N₂ ⇌ [Au(C₃H₄N₂)₂]⁺ + H₂O.", "ωB97M-V": 8.6, "PBE0-D3(BJ)": 10.0, "r²SCAN-D4": 9.7, "LC-ωPBE-D3(BJ)": 10.0, "CCSD(T)": 9.9}], "agreement": {"margin": 0.5, "all methods": {"on_each_member's_sign": {"agree": 3, "disagree": 0}, "on_each_pair's_order": {"agree": 2, "disagree": 0, "too_close_to_tell": 1}}, "PBE0-D3(BJ) against ωB97M-V": {"on_each_member's_sign": {"agree": 3, "disagree": 0}, "on_each_pair's_order": {"agree": 2, "disagree": 0, "too_close_to_tell": 1}, "mean_difference": 1.67, "mean_absolute_difference_as_percent_of_the_mean_size": 24.8, "mean_absolute_difference_in_changes_between_members_as_percent_of_their_mean_size": 26.7}, "r²SCAN-D4 against ωB97M-V": {"on_each_member's_sign": {"agree": 3, "disagree": 0}, "on_each_pair's_order": {"agree": 2, "disagree": 0, "too_close_to_tell": 1}, "mean_difference": 0.8, "mean_absolute_difference_as_percent_of_the_mean_size": 11.9, "mean_absolute_difference_in_changes_between_members_as_percent_of_their_mean_size": 30.0}, "LC-ωPBE-D3(BJ) against ωB97M-V": {"on_each_member's_sign": {"agree": 3, "disagree": 0}, "on_each_pair's_order": {"agree": 2, "disagree": 0, "too_close_to_tell": 1}, "mean_difference": 2.17, "mean_absolute_difference_as_percent_of_the_mean_size": 32.2, "mean_absolute_difference_in_changes_between_members_as_percent_of_their_mean_size": 40.0}, "CCSD(T) against ωB97M-V": {"on_each_member's_sign": {"agree": 3, "disagree": 0}, "on_each_pair's_order": {"agree": 2, "disagree": 0, "too_close_to_tell": 1}, "mean_difference": 2.27, "mean_absolute_difference_as_percent_of_the_mean_size": 33.7, "mean_absolute_difference_in_changes_between_members_as_percent_of_their_mean_size": 60.0}}}, {"quantity": "the product's shortest bond from the centre to that ligand, in Å", "methods_and_checks": ["B3LYP-D4 in C-PCM water, with no outer waters. Each species' form was chosen by ωB97M-V, allowing for outer waters, and so needn't be its lowest without them, or in another method."], "members": [{"member": "Cu", "note": "In [Cu(C₃H₄N₂)₂]⁺.", "B3LYP-D4": 1.89}, {"member": "Ag", "note": "In [Ag(C₃H₄N₂)₂]⁺.", "B3LYP-D4": 2.101}, {"member": "Au", "note": "In [Au(C₃H₄N₂)₂]⁺.", "B3LYP-D4": 2.026}]}]}